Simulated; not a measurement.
{"series": "Permittivity and gap: anatase TiO₂ with 1 M for Ti and 1 V for Ti in 16 formula units, in the lowest arrangement found, stress-free", "what_changes": "M", "about": "These values are gathered from the members' own records, and the series may have further members that aren't given here. A pair of members is compared in the methods that have both. The methods disagree on it if two put it in opposite orders, each by more than any stated margin, and it's otherwise too close to tell if one is within that margin. Signs are counted likewise. A percentage is null where the mean size is within the margin. Agreement between methods doesn't show that they're right.", "quantities": [{"quantity": "1000 over the mean static permittivity", "methods_and_checks": ["DFT in VASP at 0 K, in small ordered cells, from structures that the learned potential PET-MAD proposed. Each functional has its own relaxations. A ferroelectric cell's permittivity is that of one frozen domain. So a dopant or strain that makes it more polar can lower it here, and yet raise it at room temperature, by bringing the Curie point nearer. No such permittivity has a check against measurements. Of the checks against measurements that bear on such cells, r²SCAN+rVV10 passed 1 and missed 3, as the members' records say. It missed the check of changes with doping and alloying. A doped cell is one arrangement in one shape of cell, either of which can decide the sign of a change."], "members": [{"member": "Al", "note": "As the cell repeats, its added Al and V atoms form endless rows of sites under 4 Å apart. By formal charges, its ions' shifts give a polarisation in µC/cm² of 3.2 in r²SCAN+rVV10, 3.2 in PBEsol and 2.8 in the LDA. Its own record lists a doubt.", "r²SCAN+rVV10": 18.0, "PBEsol": 19.7, "LDA": 23.2}, {"member": "Ga", "note": "By formal charges, its ions' shifts give a polarisation in µC/cm² of 4.2 in r²SCAN+rVV10, 4.2 in PBEsol and 3.9 in the LDA. Its own record lists a doubt.", "r²SCAN+rVV10": 22.5, "PBEsol": 21.0, "LDA": 22.8}, {"member": "In", "note": "By formal charges, its ions' shifts give a polarisation in µC/cm² of 5.5 in r²SCAN+rVV10, 5.7 in PBEsol and 5.3 in the LDA. Its own record lists a doubt.", "r²SCAN+rVV10": 17.7, "PBEsol": 11.9, "LDA": 20.9}, {"member": "La", "note": "By formal charges, its ions' shifts give a polarisation in µC/cm² of 8 in r²SCAN+rVV10, 7.5 in PBEsol and 8.5 in the LDA. Its own record lists a doubt.", "r²SCAN+rVV10": 23.2, "PBEsol": 22.2, "LDA": 16.3}, {"member": "Sc", "note": "By formal charges, its ions' shifts give a polarisation in µC/cm² of 4.5 in r²SCAN+rVV10, 4.6 in PBEsol and 4.4 in the LDA. Its own record lists a doubt.", "r²SCAN+rVV10": 21.3, "PBEsol": 19.2, "LDA": 22.9}, {"member": "Y", "note": "By formal charges, its ions' shifts give a polarisation in µC/cm² of 6.5 in r²SCAN+rVV10, 6.7 in PBEsol and 6.5 in the LDA. Its own record lists a doubt.", "r²SCAN+rVV10": 22.9, "PBEsol": 21.9, "LDA": 15.5}], "agreement": {"margin": 0.4, "all methods": {"on_each_member's_sign": {"agree": 6, "disagree": 0}, "on_each_pair's_order": {"agree": 2, "disagree": 9, "too_close_to_tell": 4}}, "PBEsol against r²SCAN+rVV10": {"on_each_member's_sign": {"agree": 6, "disagree": 0}, "on_each_pair's_order": {"agree": 11, "disagree": 1, "too_close_to_tell": 3}, "mean_difference": -1.62, "mean_absolute_difference_as_percent_of_the_mean_size": 10.4, "mean_absolute_difference_in_changes_between_members_as_percent_of_their_mean_size": 95.2}, "LDA against r²SCAN+rVV10": {"on_each_member's_sign": {"agree": 6, "disagree": 0}, "on_each_pair's_order": {"agree": 2, "disagree": 7, "too_close_to_tell": 6}, "mean_difference": -0.667, "mean_absolute_difference_as_percent_of_the_mean_size": 19.6, "mean_absolute_difference_in_changes_between_members_as_percent_of_their_mean_size": 218.0}}}, {"quantity": "the permittivity between fields of ±1 MV/cm along the most polarisable axis", "methods_and_checks": ["DFT in VASP at 0 K, in small ordered cells, from structures that the learned potential PET-MAD proposed. Each functional has its own relaxations. Of the checks against measurements that bear on such cells, r²SCAN+rVV10 passed none and missed 1, as the members' records say. A doped cell is one arrangement in one shape of cell, either of which can decide the sign of a change."], "members": [{"member": "Al", "note": "As the cell repeats, its added Al and V atoms form endless rows of sites under 4 Å apart. Its own record lists a doubt.", "r²SCAN+rVV10": 67.8, "PBEsol": 64.6, "LDA": 52.2}, {"member": "Ga", "note": "The field switches it in the LDA. Its own record lists a doubt.", "r²SCAN+rVV10": 54.9, "PBEsol": 58.8, "LDA": 84.8}, {"member": "In", "note": "The field switches it in the LDA. Its own record lists a doubt.", "r²SCAN+rVV10": 67.5, "PBEsol": 74.2, "LDA": 98.1}, {"member": "La", "note": "The field switches it in r²SCAN+rVV10 and PBEsol. Its own record lists a doubt.", "r²SCAN+rVV10": 116.0, "PBEsol": 86.5, "LDA": 90.8}, {"member": "Sc", "note": "Its own record lists a doubt.", "r²SCAN+rVV10": 58.1, "PBEsol": 63.9, "LDA": 54.2}, {"member": "Y", "note": "The field switches it in every functional. Its own record lists a doubt.", "r²SCAN+rVV10": 79.9, "PBEsol": 84.2, "LDA": 102.0}], "agreement": {"margin": 2.6, "all methods": {"on_each_member's_sign": {"agree": 6, "disagree": 0}, "on_each_pair's_order": {"agree": 9, "disagree": 4, "too_close_to_tell": 2}}, "PBEsol against r²SCAN+rVV10": {"on_each_member's_sign": {"agree": 6, "disagree": 0}, "on_each_pair's_order": {"agree": 12, "disagree": 0, "too_close_to_tell": 3}, "mean_difference": -2.0, "mean_absolute_difference_as_percent_of_the_mean_size": 12.0, "mean_absolute_difference_in_changes_between_members_as_percent_of_their_mean_size": 56.1}, "LDA against r²SCAN+rVV10": {"on_each_member's_sign": {"agree": 6, "disagree": 0}, "on_each_pair's_order": {"agree": 9, "disagree": 4, "too_close_to_tell": 2}, "mean_difference": 6.32, "mean_absolute_difference_as_percent_of_the_mean_size": 28.7, "mean_absolute_difference_in_changes_between_members_as_percent_of_their_mean_size": 118.9}}}, {"quantity": "the gap, in eV", "methods_and_checks": ["DFT in VASP at 0 K, in small ordered cells, from structures that the learned potential PET-MAD proposed. Each functional has its own relaxations, but for the hybrids and any G₀W₀, which are on the r²SCAN+rVV10 structures. Of the checks against measurements that bear on such cells, HSE06 passed 1 and missed none, as the members' records say. A doped cell is one arrangement in one shape of cell, either of which can decide the sign of a change."], "members": [{"member": "Al", "note": "As the cell repeats, its added Al and V atoms form endless rows of sites under 4 Å apart. Its own record lists a doubt.", "r²SCAN+rVV10": 2.23, "PBEsol": 1.98, "LDA": 1.94, "HSE06": 3.36, "dielectric-dependent hybrid": 3.25}, {"member": "Ga", "note": "Its own record lists a doubt.", "r²SCAN+rVV10": 2.29, "PBEsol": 2.01, "LDA": 1.93, "HSE06": 3.41, "dielectric-dependent hybrid": 3.29}, {"member": "In", "note": "Its own record lists a doubt.", "r²SCAN+rVV10": 2.33, "PBEsol": 2.04, "LDA": 1.96, "HSE06": 3.48, "dielectric-dependent hybrid": 3.38}, {"member": "La", "note": "Its own record lists a doubt.", "r²SCAN+rVV10": 2.22, "PBEsol": 1.95, "LDA": 1.9, "HSE06": 3.45, "dielectric-dependent hybrid": 3.35}, {"member": "Sc", "note": "Its own record lists a doubt.", "r²SCAN+rVV10": 2.32, "PBEsol": 2.02, "LDA": 1.95, "HSE06": 3.44, "dielectric-dependent hybrid": 3.33}, {"member": "Y", "note": "Its own record lists a doubt.", "r²SCAN+rVV10": 2.26, "PBEsol": 2.0, "LDA": 1.96, "HSE06": 3.49, "dielectric-dependent hybrid": 3.39}], "agreement": {"margin": 0.02, "all methods": {"on_each_member's_sign": {"agree": 6, "disagree": 0}, "on_each_pair's_order": {"agree": 3, "disagree": 4, "too_close_to_tell": 8}}, "PBEsol against r²SCAN+rVV10": {"on_each_member's_sign": {"agree": 6, "disagree": 0}, "on_each_pair's_order": {"agree": 9, "disagree": 0, "too_close_to_tell": 6}, "mean_difference": -0.275, "mean_absolute_difference_as_percent_of_the_mean_size": 12.1, "mean_absolute_difference_in_changes_between_members_as_percent_of_their_mean_size": 41.2}, "LDA against r²SCAN+rVV10": {"on_each_member's_sign": {"agree": 6, "disagree": 0}, "on_each_pair's_order": {"agree": 5, "disagree": 1, "too_close_to_tell": 9}, "mean_difference": -0.335, "mean_absolute_difference_as_percent_of_the_mean_size": 14.7, "mean_absolute_difference_in_changes_between_members_as_percent_of_their_mean_size": 76.5}, "HSE06 against r²SCAN+rVV10": {"on_each_member's_sign": {"agree": 6, "disagree": 0}, "on_each_pair's_order": {"agree": 8, "disagree": 3, "too_close_to_tell": 4}, "mean_difference": 1.16, "mean_absolute_difference_as_percent_of_the_mean_size": 51.1, "mean_absolute_difference_in_changes_between_members_as_percent_of_their_mean_size": 105.9}, "dielectric-dependent hybrid against r²SCAN+rVV10": {"on_each_member's_sign": {"agree": 6, "disagree": 0}, "on_each_pair's_order": {"agree": 8, "disagree": 3, "too_close_to_tell": 4}, "mean_difference": 1.06, "mean_absolute_difference_as_percent_of_the_mean_size": 46.4, "mean_absolute_difference_in_changes_between_members_as_percent_of_their_mean_size": 122.4}}}]}